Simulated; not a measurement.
{"formula": "MnPd2O6", "space_group": "Pnnm", "property": "orbital make-up of the electronic states", "method": {"name": "r²SCAN, with Löwdin's projections of the states", "program": "our DFT code", "known_error": "In our tests on 61 crystals, our DFT code and VASP agreed within 0.05 eV on a centre and 1 point on a share nine times in ten, but another choice of orbitals often changes a share by 10 to 60% of itself, and typically moves a centre by 0.1 eV, or by 0.3 for an early metal's d and 0.7 for a metal's p."}, "notes": ["Our DFT code projects the states on free atoms' orbitals, made orthogonal by Löwdin's method, and our own script averages over energy, so counts and shares are approximate.", "A shell's centre is the mean energy of the middle 80% of its filled states, over all its element's atoms, and its marks are the means around their 10% and 90% points. Its count includes its share of the bonds, so a formally empty shell has one too.", "What a shell has below the lowest energy that is counted, as in the 2s bands of N, O and F, is left out, so its count can be short.", "Energies are from the valence-band top, and states are counted down to −12 eV. A shell may have gaps between its marks, so its centre is a mean and needn't be a level. Weight in a distant band can pull a mark far out, and the centre too.", "The shares of the highest filled and the lowest empty state are means over any states that are degenerate with them. Those within 0.3 eV can differ, since a flatter band nearby can outweigh that state.", "The rest of the states lies in shells that aren't named, such as most elements' outer s, or in no orbital, as between the atoms. Most metals' empty p shells aren't projected on, so their neighbours' counts and shares take in part of that weight.", "The remaining notes are on the crystal's structure and ground state.", "r²SCAN can choose the wrong magnetic order, or give one to a crystal that really has none."], "caution": "The crystal's structure or ground state is in some doubt; see the notes after the results.", "values": {"filled_shells": {"Mn 3d": {"electrons_per_atom": 4.8, "centre_eV": -3.68, "lower_mark_eV": -6.5, "upper_mark_eV": -1.1}, "Pd 4d": {"electrons_per_atom": 7.8, "centre_eV": -4.24, "lower_mark_eV": -7.0, "upper_mark_eV": -1.2}, "O 2p": {"electrons_per_atom": 4.8, "centre_eV": -3.66, "lower_mark_eV": -6.8, "upper_mark_eV": -0.7}}, "shares_within_0.3_eV_of_the_valence_band_top_percent": {"O 2p": 65, "Pd 4d": 27, "Mn 3d": 4, "the rest": 4}, "shares_within_0.3_eV_of_the_conduction_band_bottom_percent": {"Pd 4d": 38, "O 2p": 30, "Mn 3d": 21, "the rest": 11}, "shares_of_the_highest_filled_state_percent": {"O 2p": 69, "Pd 4d": 27, "Mn 3d": 2, "the rest": 2}, "shares_of_the_lowest_empty_state_percent": {"Pd 4d": 40, "O 2p": 29, "Mn 3d": 21, "the rest": 10}}, "structure": {"cell": {"a": 4.383, "b": 4.546, "c": 9.039}, "sites": [["Mn", "2a", 0, 0, 0], ["Pd", "4e", 0, 0, 0.333], ["O", "4g", 0.26, 0.3357, 0], ["O", "8h", 0.2276, 0.8468, 0.1595]], "relaxed_in": "r²SCAN", "starting_structure": "a calculated one from the Alexandria database"}, "ground_state": {"method": "r²SCAN", "program": "our DFT code", "energy_above_hull_meV_per_atom": 22, "magnetic_order": "antiferromagnetic"}, "notes_on_the_results": {"notes": ["The remaining notes are on the crystal's structure and ground state.", "The crystal's relaxation began in space group P4_2/mnm with 18 atoms in the primitive cell, and didn't keep that symmetry.", "Without a U, the gap in r²SCAN of a compound with moments on an open d shell can be several times too narrow."]}, "run_times": {"this_property": ["Our DFT code, r²SCAN single point with density of states (36 atoms, 112 k-points, 504-point k-mesh for the density of states, spin-polarised): 4.5 min on 16 vCPUs (Intel Xeon)."]}}